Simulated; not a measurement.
{"formula": "Sr4PtAg", "space_group": "C2/c", "property": "electric field gradients and quadrupole couplings", "method": {"name": "r²SCAN", "program": "dft", "known_error": "These runs use's own PAW data, which differ from the ground state's."}, "notes": ["The gradients are for atoms at rest. Vzz is the tensor's principal value of largest size. A coupling is the size of eQVzz/h, for the isotope's tabulated quadrupole moment Q (Stone, IAEA, INDC(NDS)-0833, 2021). A site's number counts its element's sites in the structure's order.", "Spin–orbit coupling is left out, which can move the gradients at and beside Pt. In our tests it moved some heavy elements' by next to nothing, and Bi's in Bi₂Se₃ by over half.", "We haven't compared a gradient at Pt with measurement, so the known error doesn't cover it."], "caution": "Some of these results are doubtful; see the notes after them.", "values": {"sites": {"Sr1": {"Vzz_1e21_V_per_m2": -3.52, "asymmetry": 0.83, "isotope": "87Sr", "quadrupole_coupling_size_MHz": 25.9, "highest_NQR_line_MHz": 4.07}, "Sr2": {"Vzz_1e21_V_per_m2": -2.57, "asymmetry": 0.94, "isotope": "87Sr", "quadrupole_coupling_size_MHz": 18.9, "highest_NQR_line_MHz": 2.92}, "Pt": {"Vzz_1e21_V_per_m2": 7.18, "asymmetry": 0.26, "Vzz_axis": "at 46° to its shortest bond (to Sr)"}, "Ag": {"Vzz_1e21_V_per_m2": -1.94, "asymmetry": 0.83}}}, "structure": {"cell": {"a": 9.842, "b": 16.007, "c": 7.53, "beta": 127.76}, "sites": [["Sr", "8f", 0.1517, 0.2071, 0.148], ["Sr", "8f", 0.2489, 0.0379, 0.7429], ["Pt", "4e", 0, 0.0745, 0.25], ["Ag", "4e", 0, 0.6293, 0.25]], "relaxed_in": "r²SCAN", "starting_structure": "a calculated one from the Alexandria database"}, "ground_state": {"method": "r²SCAN", "program": "dft", "energy_above_hull_meV_per_atom": 62, "magnetic_order": "none"}, "notes_on_the_results": {"notes": ["By Löwdin's projections in the DFT code, Pt's d orbitals hold 9.21 electrons, and dxy + dx²−y² − (dxz + dyz)/2 − dz² is +0.01, with z along the axis of Vzz. These counts move charge from anions to cations, so they compare only between sites with like neighbours, and to about 0.03 electron. A positive imbalance makes Vzz more positive, but uneven p orbitals, which aren't counted, often outweigh it.", "The gradient at Pt is what is left of large parts that cancel.", "At Sr1, Sr2 and Ag, a coarser mesh of k-points may change the gradient by up to a quarter, or by 0.04 × 10²¹ V/m² where it is small.", "Where the asymmetry is near 1, Vzz's sign and axis say little."]}, "run_times": {"this_property": ["r²SCAN single point with electric field gradients (12 atoms, 432 k-points): 98 s on 16 vCPUs (Intel Xeon).", "r²SCAN single point with electric field gradients on a coarser k-mesh as a check (12 atoms, 189 k-points): 56 s on 4 vCPUs (Intel Xeon).", "r²SCAN single point (12 atoms, 189 k-points): 17 s on 16 vCPUs (AMD EPYC).", "Together these used 34 vCPU-minutes."]}}